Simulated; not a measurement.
{"formula": "MgVF4", "space_group": "Cmmm", "property": "relaxed structure and formation energy", "method": {"name": "r²SCAN+U (U = 1 eV on V)", "program": "dft", "known_error": "On oxides and halides with a U in our tests, it missed measured formation enthalpies by 0.03 eV per atom and volumes by 1% on average. Its competing phases and elements may have used any of our builds. Put on one zero, their energies agreed within 0.13 meV per atom in nine of ten, but about one magnetic run in fifty ended in another state."}, "notes": ["A learned potential took the relaxation's first steps, and DFT finished it. No distortion of lower symmetry was looked for, except any that an order of spins or orbitals brings, so the crystal may be unstable against one.", "The hull is built from a list of measured and predicted phases of these elements, in the same method. Most of those were relaxed by a learned potential and then loosely by DFT, which in a few left the potential's cell as it was.", "The energies of the metals with a U, and of O₂, F₂ and Cl₂, each have a shift that is fitted to measured formation enthalpies.", "In our tests on fluorides of Cr and Co, the method favoured the metal's higher valence by about 0.2 eV per metal atom, which bears on the energy above the hull.", "A label such as F1 counts that element's sites, in the structure's order.", "The formation energy is relative to hcp Mg, V's fitted energy and F₂'s fitted energy.", "Its gap is called direct or indirect in the zone of the magnetic cell, which is twice as large as the crystal's primitive cell and folds its bands.", "In our tests on five chlorides and bromides, the gap in r²SCAN with a U was up to 1.5 eV too narrow. We have tested no fluoride, whose gap may be several eV too narrow.", "r²SCAN+U can choose the wrong magnetic order, or give one to a crystal that really has none."], "structure": {"cell": {"a": 6.733, "b": 6.71, "c": 3.103}, "sites": [["Mg", "2a", 0, 0, 0], ["V", "2c", 0.5, 0, 0.5], ["F", "4g", 0.2931, 0, 0], ["F", "4j", 0, 0.1896, 0.5]], "relaxed_in": "r²SCAN+U (U = 1 eV on V)", "before_relaxation": {"source": "a calculated one from the Alexandria database", "space_group": "Cmmm", "cell": {"a": 6.806, "b": 6.819, "c": 3.185}, "sites": [["Mg", "2a", 0, 0, 0], ["V", "2c", 0.5, 0, 0.5], ["F", "4g", 0.2944, 0, 0], ["F", "4j", 0, 0.1881, 0.5]]}}, "values": {"formation_energy_eV_per_atom": -3.419, "energy_above_hull_meV_per_atom": 5, "band_gap_eV": 3.01, "gap_is_direct": false, "least_direct_gap_eV": 3.05, "density_g_per_cm3": 3.58, "volume_Å3_per_atom": 11.68, "magnetic_order": "antiferromagnetic", "kind_of_order_is_decided_in_this_method": true, "net_moment_μB_per_formula_unit": 0.0, "dimensions_of_bonding": 3, "is_polar": false, "nearest_neighbours_Å": {"Mg–F": 1.97, "V–F": 2.08}, "neighbours": {"Mg": "6 F (2 at 1.97 and 4 at 2.01 Å) [MgF₆ octahedron, angles 79 to 101°]", "V": "6 F at 2.08 Å [VF₆ octahedron, angles 84 to 96°]", "F1": "1 Mg at 1.97 Å and 2 V at 2.08 Å", "F2": "2 Mg at 2.01 Å and 1 V at 2.08 Å"}, "shortest_distances_of_other_pairs_Å": {"Mg–Mg": 3.1, "V–V": 3.1, "Mg–V": 3.7}, "lowest_mixture_of_other_formulas": [{"formula": "MgF2", "space_group": "P4_2/mnm", "share_of_atoms": 0.5, "formation_energy_eV_per_atom": -3.849, "structure_is_from": "the Materials Project"}, {"formula": "VF2", "space_group": "P4_2/mnm", "share_of_atoms": 0.5, "formation_energy_eV_per_atom": -2.998, "structure_is_from": "the Materials Project"}], "energy_above_that_mixture_meV_per_atom": 5}, "notes_on_the_results": {"notes": ["Through its 6 F, Mg shares edges with 2 Mg, and corners with 8 V. Through its 6 F, V shares edges with 2 V, and corners with 8 Mg.", "Learned potentials relaxed some other structures of this formula and put them higher, and DFT didn't calculate them. The nearest is in space group P-1, and is estimated to lie about 90 meV per atom higher.", "The relaxed crystal is itself among the listed phases, one from Alexandria.", "Occupations of the d shells' natural orbitals, out of 1 for each spin, with U = 1 eV on V: V, majority 1.00 × 2, 0.99, 0.11 × 2 and minority 0.09 × 2, 0.03 × 3."]}, "run_times": {"relaxation_and_ground_state": ["The learned potential PET-OMat, first guess at the structure, which DFT may not use (6 atoms): 9 s on 4 vCPUs (AMD EPYC).", "r²SCAN+U single point, 15 runs: from 4 s (6 atoms, 128 k-points, light settings) to 14 s (24 atoms, 32 k-points, spin-polarised, light settings) on 4 vCPUs (AMD EPYC), summing to 2.2 min.", "r²SCAN+U single point (12 atoms, 256 k-points, spin-polarised): 7 s on 16 vCPUs (AMD EPYC).", "r²SCAN+U relaxation (6 atoms, 128 k-points, spin-polarised, 6 steps): 11 s on 4 vCPUs (AMD EPYC).", "r²SCAN+U relaxation (12 atoms, 64 k-points, spin-polarised, 6 steps): 9 s on 16 vCPUs (AMD EPYC).", "r²SCAN+U single point with band energies, 2 runs (12 atoms, 256 k-points, spin-polarised): 9 s (bands at 10 k-points) and 13 s (bands at 121 k-points) on 16 vCPUs (AMD EPYC).", "Together these used 20 vCPU-minutes."]}}